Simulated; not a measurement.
{"material": "amorphous Sr₀.₈In₀.₂O₀.₆₇N₀.₂₉ on 4H-SiC", "family": "amorphous insulators on GaN and silicon carbide", "design": {"channel": "4H-SiC", "host": "Sr", "guest": "In", "share": 0.2, "nitrogen": 0.3}, "what": "one cell of amorphous Sr₀.₈In₀.₂O₀.₆₇N₀.₂₉", "formula": "In11Sr43N15O37", "method": "Quenched from the melt with the learned potential PET-MAD, which also gave the vibrations, and relaxed with its cell in r²SCAN (our DFT code). The gap with vibrations is from one snapshot, so its difference from the gap at rest is noisy. A gap is at Γ. It passes over one filled level for every 20 anions, and up to as many empty ones that are spread over fewer than ten atoms. The optical permittivity is from r²SCAN in VASP.", "check_against_measurements": {"summary": "Barriers for holes were compared with 18 photoemission values from three groups, mostly of simple oxides on GaN. A change of insulator within one group's values was 0.63 eV off, against 1.03 eV for predicting no change, but among the metal oxides alone it was hardly better than predicting no change. Barriers for electrons failed the same check (1.6 eV off, no better than no change), and oxynitrides, the interface's own dipole and the other properties are unchecked.", "properties": {"barrier for holes": {"bar": "missed, with an error in a change of 0.63 eV, where 0.5 was allowed and predicting no change gives 1.03", "least_change_taken_as_resolved": "0.65 eV"}}, "failed": {"barrier for electrons": "an error in a change of 1.63 eV, against a bar of 0.50 and 1.60 for predicting no change"}}, "known_limit": "Against 12 measured cases on GaN and SiC, ten of this method's conduction edges were within about 0.8 eV, as often high as low. MgO's was about 3 eV too low, and that of an oxide of Al and Ti 1.5 eV too high. So a change in the barrier for electrons between insulators was no better than predicting none.", "caveats": ["By our own rule, a cell is partly crystallised if its cations' strongest Bragg peak is over half a perfect crystal's. Glassy ones have 0.15 to 0.4 of it, and some lie between.", "The hybrid's gaps of these glasses can miss those of real films by about 2 eV either way. Silica's is 9.9 eV against a measured 8.9 (Afanas'ev and Stesmans, 2000), and MgO's barriers on GaN are 2.3 eV for holes and 0.1 for electrons, against a measured 1.2 and 2.8 (Supardan and colleagues, 2019)."], "quench_ps": 13.8, "partly_crystallised": false, "gap_ev": {"r2scan": 1.363, "hse06": 1.904, "dielectric_dependent_pbe0": 2.381, "dielectric_dependent_pbe0_with_vibrations": 2.357}, "cations": {"In": {"anions_around": 3.727, "median_bond_angstrom": 2.179}, "Sr": {"anions_around": 5.116, "median_bond_angstrom": 2.544}}, "largest_force_left_ev_angstrom": 0.09, "structure_from_learned_potential": {"lattice_angstrom": [[12.796, 0.0, 0.0], [0.0, 12.796, 0.0], [0.0, 0.0, 12.796]], "sites_fractional": [["O", 0.5785, 0.049, 0.9799], ["Sr", 0.6168, 0.8737, 0.0181], ["O", 0.9658, 0.3261, 0.8318], ["Sr", 0.8229, 0.7749, 0.8516], ["O", 0.019, 0.5565, 0.7023], ["O", 0.8882, 0.7363, 0.2705], ["Sr", 0.6774, 0.1853, 0.5566], ["Sr", 0.8598, 0.9129, 0.2853], ["Sr", 0.8885, 0.6361, 0.1079], ["In", 0.8232, 0.1756, 0.3151], ["In", 0.4935, 0.3045, 0.7191], ["In", 0.1214, 0.5967, 0.5787], ["Sr", 0.0755, 0.0726, 0.3308], ["N", 0.8174, 0.075, 0.6652], ["O", 0.1908, 0.7971, 0.951], ["Sr", 0.222, 0.5733, 0.1007], ["Sr", 0.155, 0.8262, 0.3033], ["N", 0.7262, 0.2986, 0.3666], ["O", 0.9651, 0.6871, 0.9452], ["Sr", 0.7676, 0.9035, 0.5564], ["O", 0.3084, 0.0041, 0.019], ["O", 0.0466, 0.592, 0.1947], ["Sr", 0.6515, 0.4538, 0.4742], ["In", 0.4874, 0.7921, 0.7712], ["Sr", 0.59, 0.9697, 0.3185], ["O", 0.5436, 0.3319, 0.5587], ["N", 0.1083, 0.267, 0.0839], ["Sr", 0.0017, 0.1239, 0.8004], ["O", 0.8672, 0.4469, 0.0825], ["Sr", 0.2103, 0.3178, 0.917], ["Sr", 0.0367, 0.4, 0.2027], ["Sr", 0.6852, 0.045, 0.8301], ["O", 0.6486, 0.8522, 0.8068], ["Sr", 0.9268, 0.2833, 0.0093], ["O", 0.0259, 0.9961, 0.9389], ["O", 0.3988, 0.9294, 0.8146], ["N", 0.3319, 0.3457, 0.7235], ["Sr", 0.5304, 0.7031, 0.4982], ["Sr", 0.3638, 0.409, 0.529], ["Sr", 0.853, 0.5533, 0.6157], ["Sr", 0.0324, 0.8365, 0.0374], ["N", 0.4787, 0.867, 0.1658], ["Sr", 0.9421, 0.5119, 0.882], ["Sr", 0.269, 0.8021, 0.555], ["O", 0.5398, 0.0766, 0.4714], ["Sr", 0.4345, 0.4595, 0.2638], ["O", 0.6648, 0.6054, 0.579], ["In", 0.8773, 0.3749, 0.4255], ["N", 0.929, 0.9816, 0.4649], ["O", 0.1966, 0.5177, 0.9066], ["In", 0.0946, 0.9922, 0.5739], ["N", 0.0922, 0.1782, 0.5916], ["O", 0.5753, 0.1589, 0.7275], ["Sr", 0.5321, 0.2389, 0.3599], ["N", 0.8568, 0.0575, 0.4602], ["Sr", 0.3607, 0.8246, 0.9908], ["O", 0.016, 0.9607, 0.1918], ["N", 0.1182, 0.687, 0.4368], ["N", 0.1989, 0.956, 0.4467], ["O", 0.6703, 0.8322, 0.4166], ["Sr", 0.6096, 0.1669, 0.113], ["N", 0.852, 0.3412, 0.594], ["O", 0.2276, 0.441, 0.2555], ["O", 0.234, 0.6655, 0.6789], ["Sr", 0.7385, 0.6727, 0.3591], ["O", 0.8132, 0.1598, 0.9162], ["Sr", 0.1621, 0.3053, 0.4125], ["Sr", 0.8653, 0.0266, 0.0447], ["Sr", 0.6257, 0.5721, 0.7606], ["Sr", 0.4512, 0.6911, 0.2315], ["N", 0.8664, 0.0013, 0.7014], ["O", 0.1973, 0.1452, 0.8283], ["In", 0.3808, 0.9981, 0.1666], ["Sr", 0.2972, 0.2612, 0.1755], ["O", 0.4158, 0.5559, 0.1021], ["In", 0.2301, 0.5695, 0.3687], ["O", 0.3927, 0.5769, 0.4238], ["In", 0.9355, 0.1956, 0.5436], ["O", 0.804, 0.8547, 0.0258], ["O", 0.4779, 0.1111, 0.2375], ["O", 0.7497, 0.0631, 0.2134], ["In", 0.2615, 0.18, 0.6733], ["Sr", 0.7154, 0.4294, 0.2117], ["O", 0.7968, 0.5894, 0.7974], ["Sr", 0.1409, 0.0782, 0.07], ["O", 0.3748, 0.273, 0.0041], ["N", 0.8608, 0.5341, 0.4027], ["Sr", 0.3402, 0.0849, 0.4086], ["O", 0.6029, 0.5558, 0.3098], ["O", 0.2688, 0.6892, 0.2493], ["Sr", 0.4129, 0.1121, 0.9063], ["O", 0.249, 0.079, 0.2368], ["Sr", 0.2046, 0.9562, 0.838], ["Sr", 0.1202, 0.6743, 0.833], ["Sr", 0.3248, 0.536, 0.7798], ["O", 0.4544, 0.8291, 0.6049], ["Sr", 0.4925, 0.411, 0.0007], ["Sr", 0.064, 0.37, 0.6709], ["In", 0.9885, 0.6254, 0.3474], ["N", 0.9741, 0.2514, 0.3566], ["N", 0.1713, 0.4574, 0.5093], ["O", 0.5935, 0.395, 0.8177], ["Sr", 0.7758, 0.3034, 0.7843], ["O", 0.5568, 0.3443, 0.1678], ["O", 0.3514, 0.2837, 0.3804], ["Sr", 0.4702, 0.0121, 0.641]]}, "structure_after_r2scan": {"lattice_angstrom": [[12.538, 0.539, 0.057], [0.539, 12.838, 1.226], [0.057, 1.226, 12.793]], "sites_fractional": [["O", 0.5758, 0.0354, 0.9905], ["Sr", 0.6028, 0.8551, 0.0636], ["O", 0.9558, 0.3115, 0.8508], ["Sr", 0.81, 0.7755, 0.8174], ["O", 0.0053, 0.6004, 0.6235], ["O", 0.9097, 0.7792, 0.2151], ["Sr", 0.6892, 0.225, 0.5522], ["Sr", 0.8938, 0.9089, 0.3356], ["Sr", 0.8746, 0.6577, 0.0743], ["In", 0.8226, 0.2179, 0.3197], ["In", 0.503, 0.3023, 0.7335], ["In", 0.1398, 0.6112, 0.5269], ["Sr", 0.0747, 0.093, 0.3482], ["N", 0.8392, 0.0897, 0.6917], ["O", 0.2266, 0.7349, 0.8539], ["Sr", 0.1557, 0.5935, 0.9981], ["Sr", 0.2166, 0.8626, 0.38], ["N", 0.7089, 0.3454, 0.3608], ["O", 0.9671, 0.6725, 0.9115], ["Sr", 0.7495, 0.9542, 0.5731], ["O", 0.3297, 0.9488, 0.0814], ["O", 0.0436, 0.603, 0.1596], ["Sr", 0.5879, 0.495, 0.4347], ["In", 0.5333, 0.804, 0.7657], ["Sr", 0.6146, 0.9823, 0.3458], ["O", 0.544, 0.3593, 0.5717], ["N", 0.0923, 0.2464, 0.1126], ["Sr", 0.0074, 0.115, 0.8412], ["O", 0.858, 0.4563, 0.0695], ["Sr", 0.1855, 0.2999, 0.9286], ["Sr", 0.0258, 0.4019, 0.1978], ["Sr", 0.7065, 0.0272, 0.8588], ["O", 0.6578, 0.9085, 0.7387], ["Sr", 0.9093, 0.2627, 0.0413], ["O", 0.0635, 0.9397, 0.0091], ["O", 0.4202, 0.8906, 0.8506], ["N", 0.3349, 0.329, 0.7446], ["Sr", 0.5446, 0.7756, 0.5066], ["Sr", 0.3618, 0.3718, 0.5267], ["Sr", 0.8241, 0.6019, 0.5663], ["Sr", 0.1176, 0.7872, 0.1581], ["N", 0.4538, 0.8641, 0.3378], ["Sr", 0.9224, 0.5023, 0.8787], ["Sr", 0.2869, 0.8365, 0.6677], ["O", 0.5887, 0.086, 0.4931], ["Sr", 0.3819, 0.4953, 0.161], ["O", 0.6253, 0.6042, 0.5512], ["In", 0.8488, 0.4133, 0.4192], ["N", 0.9344, 0.024, 0.502], ["O", 0.1246, 0.4968, 0.8433], ["In", 0.0785, 0.0006, 0.6254], ["N", 0.0887, 0.1902, 0.641], ["O", 0.6128, 0.17, 0.7368], ["Sr", 0.5322, 0.2525, 0.3269], ["N", 0.8628, 0.1034, 0.502], ["Sr", 0.3865, 0.7035, 0.9522], ["O", 0.0653, 0.9431, 0.262], ["N", 0.1362, 0.6824, 0.3574], ["N", 0.1935, 0.9737, 0.509], ["O", 0.7315, 0.8339, 0.4484], ["Sr", 0.658, 0.1197, 0.1025], ["N", 0.8491, 0.3732, 0.5955], ["O", 0.2186, 0.4238, 0.2357], ["O", 0.2388, 0.6734, 0.6248], ["Sr", 0.7257, 0.7416, 0.2909], ["O", 0.8188, 0.1238, 0.9645], ["Sr", 0.1589, 0.2852, 0.449], ["Sr", 0.879, 0.9368, 0.0664], ["Sr", 0.6205, 0.5526, 0.7378], ["Sr", 0.42, 0.7107, 0.2482], ["N", 0.8857, 0.0033, 0.7235], ["O", 0.1976, 0.1179, 0.8769], ["In", 0.4004, 0.9898, 0.2128], ["Sr", 0.2874, 0.2439, 0.1975], ["O", 0.3616, 0.5171, 0.9614], ["In", 0.2221, 0.5299, 0.34], ["O", 0.397, 0.5305, 0.3515], ["In", 0.9404, 0.2313, 0.5636], ["O", 0.7679, 0.832, 0.98], ["O", 0.4997, 0.1119, 0.2317], ["O", 0.7205, 0.9417, 0.1963], ["In", 0.2559, 0.1668, 0.7121], ["Sr", 0.6896, 0.4692, 0.1747], ["O", 0.787, 0.6081, 0.7602], ["Sr", 0.154, 0.0555, 0.1061], ["O", 0.35, 0.2315, 0.0247], ["N", 0.838, 0.5765, 0.3576], ["Sr", 0.3639, 0.0525, 0.4498], ["O", 0.5982, 0.6647, 0.1838], ["O", 0.2923, 0.68, 0.1168], ["Sr", 0.3968, 0.0843, 0.9397], ["O", 0.262, 0.059, 0.2787], ["Sr", 0.2177, 0.916, 0.9039], ["Sr", 0.0754, 0.6955, 0.7513], ["Sr", 0.297, 0.5246, 0.7759], ["O", 0.4589, 0.8865, 0.6127], ["Sr", 0.477, 0.3568, 0.9787], ["Sr", 0.047, 0.402, 0.6773], ["In", 0.9837, 0.6357, 0.3095], ["N", 0.9689, 0.2861, 0.3792], ["N", 0.1729, 0.4538, 0.4982], ["O", 0.6027, 0.3742, 0.8274], ["Sr", 0.7772, 0.2852, 0.785], ["O", 0.5372, 0.3743, 0.1521], ["O", 0.3489, 0.2447, 0.4046], ["Sr", 0.5053, 0.0442, 0.6705]]}, "run_times": ["r²SCAN and HSE06 on the channel's crystal in our DFT code (8 atoms): 8 s on 16 vCPUs (Intel Xeon).", "melt, quench and vibrations of the glass with PET-MAD, 6 runs (106 atoms): 1,932 to 2,002 s each on 4 vCPUs (AMD EPYC).", "r²SCAN relaxation of the glass in our DFT code, 4 runs (106 atoms): 454 to 1,324 s each on 16 vCPUs (Intel Xeon).", "levels of the glass in our DFT code, once with HSE06 and twice with dielectric-dependent PBE0, 4 runs (106 atoms): 477 to 804 s each on 16 vCPUs (Intel Xeon).", "r²SCAN relaxation of the glass in our DFT code, with no result, 2 runs: 532 to 666 s each on 16 vCPUs (Intel Xeon).", "melt and quench of the insulator on the channel with PET-MAD, 10 runs (278 atoms): 475 to 4,343 s each on 16 vCPUs (AMD EPYC, Intel Xeon).", "r²SCAN relaxation of the stack in our DFT code, 10 runs (374 atoms): 410 to 1,245 s each on 16 vCPUs (Intel Xeon)."]}